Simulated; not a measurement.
{"property": "adsorption energy", "adsorbate": "HCl", "adsorbate_name": "hydrogen chloride", "adsorbate_formula": "HCl", "surface": "α-cristobalite SiO₂(101) with 4.9 single silanols per nm²", "series": ["Adsorption of the hydrides of Si, P, S and Cl on α-cristobalite SiO₂(101) with 4.9 single silanols per nm², changing the element", "Adsorption of the hydrogen halides on α-cristobalite SiO₂(101) with 4.9 single silanols per nm², changing the halogen", "Adsorption of chlorinating gases on α-cristobalite SiO₂(101) with 4.9 single silanols per nm², changing the gas", "Adsorption of HCl on hydroxylated crystalline oxides, changing the oxide", "Adsorption of HCl on hydroxylated SiO₂, changing its form and face", "Adsorption of HCl on the metals, nitrides and oxides that meet in selective deposition, changing the surface", "Adsorption of HCl on α-cristobalite SiO₂(101), changing how the surface is ended"], "definition": "The energy of the slab with one adsorbate, less those of the relaxed clean slab and the free adsorbate, so that a negative one means binding. It has no zero-point, thermal or spin–orbit term.", "method": "Plane-wave PAW DFT, with a dipole correction and Gaussian smearing of 0.01 eV, extrapolated to none. r²SCAN+rVV10 relaxed the slabs at a cutoff of 570 eV with the Γ point. rev-vdW-DF2, RPBE-D3, HSE06-D3 and ωB97M-V are self-consistent single points on those structures, at 510 eV (570 for ωB97M-V). D3 is the dftd3 library's, with zero damping for RPBE and Becke–Johnson damping for HSE06. The free adsorbate is in a box, at Γ. The DFT code's cutoffs are the middle of a smooth edge, and its single points have its search for lower electronic states. The slab's runs have no spin, and that with the adsorbate was tested for a magnetic state.", "slab": "The slab was cut from the bulk crystal, with two sheets of tetrahedra. Its lowest layers are held at the bulk's places, and their cut bonds are capped with H. Its top was annealed with the learned potential PET-MAD-S 1.6, and r²SCAN+rVV10 then chose among several forms. Its cell has 64 O, 32 Si and 16 H, and one adsorbate on one side, which is 0.61 per nm².", "search": "The learned potential PET-MAD with D3 proposed poses from 80 starts and 24 further moves. DFT took a few steps in 10 trials, and went on to relax 4. The search was for the whole molecule, and didn't look for its reactions, whose products may lie much lower. Starts were put in contact, so a barrier may lie between the gas and a structure here.", "known_errors": "Against 14 measured energies of small molecules on hydroxylated silica, r²SCAN+rVV10 failed our check. It missed them by 0.51 eV on average (95% of their mean), mostly binding too strongly, and changes between like cases by 0.30 eV (326%). The other methods' errors in the energies were 83% in rev-vdW-DF2, 78% in RPBE-D3, 101% in HSE06-D3 and 93% in ωB97M-V. All but one of those cases set a powder against the best site of a small patch of glass, which has deep hollows and strained Si. They leave out additions across a Si–O bond, by a rule made after the first results. On quartz, the one crystal, r²SCAN+rVV10's error was 5%. None of those adsorbates had Cl. In 76 adsorptions of molecules on silicon and, less often, its oxide and nitride, mostly weak ones, the mean differences from our values corrected to CCSD(T) were 8% (0.05 eV) for r²SCAN+rVV10, 10% for rev-vdW-DF2, 12% for ωB97M-V, 15% for RPBE-D3 and 17% for HSE06-D3. In 70 random cases, two searches that were at least as thorough as this one differed by over 0.05 eV in five (by up to 1.2 eV, or about 50%), and in a sixth only one of them found a minimum with the molecule whole. So a lower structure is missed in a few per cent or more. In 25 cases, 1.3 to 2 times the area moved the energy by 0.02 eV on average (1%), and 0.19 at most. In 27 cases on nine crystalline faces, a slab half as thick again moved it by 0.01 eV on average (1%) and 0.08 at most, but on rutile TiO₂(110) the thickness moved it by up to 0.3 eV (12%).", "adsorption_energy_eV": {"r²SCAN+rVV10": -0.43, "rev-vdW-DF2": -0.4, "RPBE-D3": -0.33, "HSE06-D3": -0.45, "ωB97M-V": -0.33}, "agreement": "The 5 functionals agree on the sign. They span 0.12 eV, or 28% of r²SCAN+rVV10's value.", "in_r²SCAN+rVV10": {"geometry": {"about": "A bond here is a distance within 0.4 Å of the sum of two covalent radii, or 0.3 Å with H.", "binding": "No atom of it is within bonding distance of the surface. It donates 1 hydrogen bond and accepts 2 hydrogen bonds.", "hydrogen_bonds_ang": [{"adsorbate Cl–H···O": 1.59}, {"surface O–H···Cl": 2.31}, {"surface O–H···Cl": 2.4}], "height_of_its_lowest_Cl_over_the_outermost_O_ang": 1.78, "its_most_changed_bonds_free_and_adsorbed_ang": {"Cl–H": [[1.278, 1.345]]}, "largest_move_in_the_slab_but_for_H_ang": {"O": 0.53}, "shortest_distance_to_its_periodic_images_ang": 11.93}, "parts_of_the_energy_eV": {"straining_the_slab": 0.2, "straining_the_adsorbate": 0.06, "joining_the_two_in_those_shapes": -0.69}, "rVV10's_term_within_the_whole_eV": -0.08, "bader_charges_e": {"net_on_the_adsorbate's_atoms": -0.02, "at_its_closest_bonds_before_and_after": {"adsorbate H": [0.29, 0.44], "surface O (which had bonds to 1 H and 1 Si)": [-1.45, -1.43], "surface H (which had bonds to 1 O)": [0.62, 0.62], "adsorbate Cl": [-0.29, -0.46]}}, "dipole_of_the_free_adsorbate_debye": 1.12, "shift_of_the_vacuum_level_on_adsorption_eV": 0.07, "vibrations": {"about": "Harmonic and unscaled. The slab is fixed. Modes against the surface are rough, and those under 100 cm⁻¹ aren't listed.", "free_per_cm": [2974], "adsorbed_per_cm": [2118, 792, 683, 135], "change_of_zero_point_energy_on_adsorption_eV": 0.06}, "other_relaxed_structures": [{"binding": "No atom of it is within bonding distance of the surface. It donates 1 hydrogen bond and accepts 1 hydrogen bond.", "energy_from_the_same_zero_eV": -0.42}], "structure": {"about": "In Å, from the slab's nearest atom, with z along the outward normal.", "cell_ang": [[12.857, 0.0, 0.0], [-2.052, 12.692, 0.0], [0.0, 0.0, 25.0]], "adsorbate": ["Cl -1.99 1.19 1.79", "H -1.02 0.65 1.02"], "nearest_atoms_of_the_slab": ["O 0.00 0.00 0.00", "H 0.05 -0.97 0.02", "H -3.24 -0.01 0.26", "H -3.25 2.79 0.52", "Si 0.19 0.74 -1.46", "O -1.15 1.58 -1.76", "O -3.94 -0.37 -0.29", "O -3.91 3.32 0.06", "O 1.45 1.74 -1.37", "O 0.36 -0.40 -2.59"]}}, "orbital_levels_from_the_vacuum_eV": {"about": "A thin slab's edges differ from a thick crystal's, and may be those of either face. An empty level within 1.2 eV of the vacuum is left out.", "r²SCAN+rVV10": {"clean_slab_over_the_whole_zone": {"highest_filled": -8.31, "lowest_empty": -1.59}, "free_adsorbate": {"highest_filled": -8.34}, "with_the_adsorbate_on_the_mesh": {"highest_filled": -8.31, "lowest_empty": -1.64, "shares_of_those_on_the_adsorbate": [0.01, 0.03]}}, "HSE06": {"clean_slab_over_the_whole_zone": {"highest_filled": -9.17, "lowest_empty": -1.4}, "free_adsorbate": {"highest_filled": -9.09}, "with_the_adsorbate_on_the_mesh": {"highest_filled": -9.21, "lowest_empty": -1.44, "shares_of_those_on_the_adsorbate": [0.03, 0.04]}}}, "runs_below": "They are those on the slab with its adsorbate, and any that ran out of memory. The references' had like inputs, and are left out with their warnings. The first steps were stopped after six on purpose, which the DFT code can call a failure.", "run_times": ["search for poses with the learned potential PET-MAD-S 1.6.0 and D3 (114 atoms): 1,096 s on 16 vCPUs (AMD EPYC).", "r²SCAN+rVV10 first steps from several poses in the DFT code, 3 runs (114 atoms): 127 to 313 s each on 8 vCPUs (AMD EPYC).", "r²SCAN+rVV10 relaxation, 4 runs (114 atoms): 83 to 175 s each on 8 vCPUs (AMD EPYC).", "r²SCAN+rVV10 forces at displaced structures, for vibrations, in the DFT code (114 atoms): 363 s on 8 vCPUs (AMD EPYC).", "r²SCAN+rVV10 single point, 2 runs (114 atoms): 110 to 158 s each on 8 vCPUs (AMD EPYC).", "rev-vdW-DF2 and RPBE single points (114 atoms): 34 s on 8 vCPUs (AMD EPYC).", "HSE06 single point (114 atoms): 11 s on one H200.", "ωB97M-V single point (114 atoms): 19 s on one H200."]}